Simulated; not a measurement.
{"compound": "GeCl4", "formula": "Cl4Ge", "g_per_mol": 214.4, "smiles": "[Cl][Ge]([Cl])([Cl])[Cl]", "crystal": "The start is a measured structure (at 193 K, Merz and Driess, 2002, doi:10.1107/S0108270102010351; COD 2012797). As it's used here, it's in P2_1/c and is made of molecules, with 4 Cl4Ge in a primitive cell.", "method": "Plane-wave PAW DFT in VASP 6.6.1, at 520 eV, without spin–orbit coupling. rev-vdW-DF2 relaxed the crystal, with its cell and in its starting symmetry unless a mode at Γ proved clearly unstable, and the free molecule. r²SCAN-D4, r²SCAN+rVV10 and, in all but the dearest crystals, PBE0-D4 are single points on those structures. The compound is taken to stay this crystal and to evaporate whole: melting, other crystal forms, the loss of a ligand and decomposition weren't calculated, so a value doesn't show that it can be sublimed. Each molecule is in a cube that keeps it over 9 Å from its images, with a dipole correction. The crystal's k-mesh is 3×2×2 for its energies, in a primitive cell of 6.4×9.6×9.7 Å. PBE0's exact exchange is cut off at 7 Å in both phases. No larger or smaller molecule was tried in the vapour. Every method shares rev-vdW-DF2's harmonic vibrations. The crystal has no thermal expansion or disorder, which overstates the entropy of sublimation and the pressure. The gas is ideal, with one conformer and any mirror image. Above its melting point the real pressure is the liquid's, which is lower. The vibrations come from finite differences, of 0.015 Å in the gas and 0.015 Å in the crystal, in a cell of 40 atoms at one k-point, with Phonopy and no dipole–dipole correction. Imaginary modes count as real, and none as under 8 cm⁻¹.", "known_errors": ["In a check against measurements, rev-vdW-DF2 met our marks for enthalpies and temperatures, but missed our mark for changes between like compounds. They're mostly halides, carbonyls, cyclopentadienyls and β-diketonates, with no amide or alkoxide. Some vibrations, single points and gases' shapes were redone after its first scores.", "On 69 measured crystals the enthalpy's mean error was 13% in rev-vdW-DF2, 13% in r²SCAN-D4, 19% in r²SCAN+rVV10 and 11% in PBE0-D4, with biases of +8%, +3%, +17% and +3%. Part of that is the measurements', as two of one compound differ by 13% on average, in the 39 that have several. In rev-vdW-DF2 the change between 92 like pairs was off by 14 kJ/mol (81% of its mean size), with the right sign in 40 of the 53 changes of 10 kJ/mol or more.", "On 29, the kelvins at which a measured pressure is reached were off by 8%, 12%, 8% and 12%, in that order of methods, and the pressures by a mean 1.0, 1.6, 1.0 and 1.7 powers of ten. For the 16 metal-organics, hypothetical packings included, log10 of the calculated pressure over the measured one averaged +1.2, +1.9, +0.1 and +2.4, and 9 M(acac)3's entropies of sublimation were 12 to 20% too high, which r²SCAN+rVV10's high enthalpies offset.", "Hypothetical packings were off by 24% in 25 enthalpies and 15% in 6 temperatures, in rev-vdW-DF2. The worst temperature, ZrBr4's, was off by -44%.", "A second DFT program, our DFT code, repeated 44 early crystals' static energies on the same structures. It differed by a mean 1.5% in r²SCAN+rVV10, but was always lower in rev-vdW-DF2: by 4 to 7% for compounds with carbon, and by up to 18% for halides.", "In small crystals, 680 eV (six tested) or finer grids (five) moved the static energies by 0.6% at most. Another 3 Å on the least vacuum and the mesh's least repeat (eleven) moved them by up to 0.3%, or 2% in SbI3. A larger cell for the vibrations moved six crystals' entropies by up to 1.6%, and their lowest optical modes by up to 7%, but in 39 whose first cell had forces of over 0.04 eV/Å it moved the entropy by up to 6%, and in 17 of those a low mode by 10 to 58%. ", "For a random 30 early molecules of over 35 atoms, a longer search of the gas's shapes, from another seed, gained at most 0.6 kJ/mol (0.3% of the static energy). "], "spin": {"net_unpaired_electrons": "0", "about": "No other spin of the crystal's own molecule was calculated."}, "sublimation": [{"change": "GeCl4, crystal → GeCl4, gas", "static_energy_kJ_per_mol": {"rev-vdW-DF2": 50.5, "r²SCAN-D4": 45.1, "r²SCAN+rVV10": 51.2, "PBE0-D4": 54.2, "range": "9.1 kJ/mol, 18% of their mean size"}, "enthalpy_at_298_K_kJ_per_mol": {"rev-vdW-DF2": 45.5, "r²SCAN-D4": 40.2, "r²SCAN+rVV10": 46.2, "PBE0-D4": 49.2, "range": "9.0 kJ/mol, 20% of their mean size"}, "entropy_at_298_K_and_1_bar_J_per_mol_K": 151, "zero_point_change_kJ_per_mol": -1.7}], "vapour_pressure_over_the_crystal": {"°C": [-100, -50, 0, 25], "log10_Pa": {"rev-vdW-DF2": [-1.0, 2.2, 4.2, 4.9], "r²SCAN-D4": [0.6, 3.5, 5.2, 5.9], "r²SCAN+rVV10": [-1.2, 2.1, 4.1, 4.8], "PBE0-D4": [-2.1, 1.3, 3.5, 4.3], "range": [2.7, 2.2, 1.7, 1.6]}, "K_at_which_it_is_133_Pa_(1_Torr)": {"rev-vdW-DF2": 221, "r²SCAN-D4": 196, "r²SCAN+rVV10": 224, "PBE0-D4": 239, "range": "43 K, 20% of their mean size"}}, "parts_of_the_first_static_energy_kJ_per_mol": {"parting_the_rigid_molecules_in_rev-vdW-DF2": 50.5, "their_relaxing_in_the_gas_in_rev-vdW-DF2": -0.1, "the_D4_term_of_r²SCAN-D4": 30.2, "the_D4_term_of_PBE0-D4": 62.9}, "in_rev-vdW-DF2": {"mean_bonds_Å": {"measured": {"Ge–Cl": 2.095}, "relaxed_crystal": {"Ge–Cl": 2.135}, "gas": {"Ge–Cl": 2.132}}, "crystal": {"density_g_per_cm3": 2.458, "short_contacts_between_molecules_Å": {"Ge···Cl": 4.01, "Cl···Cl": 3.68}, "lowest_optical_modes_at_Γ_cm-1": "32 36 36 37 38 42 43 46 51 52 52 52", "space_group": "P2_1/c", "hall_symbol": "-P 2ybc", "cell_Å_and_degrees": [9.59, 6.402, 9.665, 90.0, 102.402, 90.0], "fractional_sites": "Ge 0.7522 0.0771 0.6369; Cl 0.8052 0.9199 0.4605; Cl 0.9324 0.0742 0.8105; Cl 0.5782 0.9195 0.6973; Cl 0.6909 0.3914 0.5800"}, "gas": {"GeCl4": {"search": "The learned potential OrbMol-v2 relaxed 8 shaken starts, with any groups turned, and no other isomer tried. DFT relaxed the shape that it has in the crystal's start, and the potential's lowest. They ended within 0.3 kJ/mol.", "dipole_D": 0.0, "symmetry_within_0.3_Å": {"symmetry_number": 12}, "lowest_modes_cm-1": "117 117 159 159 159 364 427 427 427", "structure_Å": "Ge 0.000 0.000 0.000; Cl -1.213 -1.134 -1.337; Cl 0.875 -1.302 1.444; Cl -1.204 1.454 0.991; Cl 1.541 0.982 -1.098"}}}, "run_times": ["r²SCAN single point on a molecule, to choose its spin, in VASP (5 atoms): 52 s on 16 vCPUs (Intel Xeon).", "rev-vdW-DF2 relaxation of a crystal and its cell in VASP (20 atoms): 122 s on 16 vCPUs (Intel Xeon).", "rev-vdW-DF2 force constants of a crystal by finite differences in VASP (40 atoms): 741 s on 16 vCPUs (AMD EPYC).", "phonons and free energies from the force constants, in Phonopy (20 atoms): 3 s on 4 vCPUs (AMD EPYC).", "single points on a crystal, up to r²SCAN+rVV10, in VASP (20 atoms): 96 s on 16 vCPUs (Intel Xeon).", "single points on a crystal, up to PBE0, in VASP (20 atoms): 1,151 s on 16 vCPUs (AMD EPYC).", "rev-vdW-DF2 single point on a molecule in its crystal's shape, in VASP (5 atoms): 53 s on 16 vCPUs (AMD EPYC).", "a search of a molecule's shapes, with the learned potential OrbMol-v2 (5 atoms): 13 s on 8 vCPUs (AMD EPYC).", "rev-vdW-DF2 relaxation of a molecule in VASP, 2 runs (5 atoms): 92 to 172 s each on 16 vCPUs (AMD EPYC).", "rev-vdW-DF2 force constants of a molecule by finite differences in VASP (5 atoms): 307 s on 16 vCPUs (AMD EPYC).", "single points on a molecule, up to r²SCAN+rVV10, in VASP (5 atoms): 228 s on 16 vCPUs (AMD EPYC).", "single points on a molecule, up to PBE0, in VASP (5 atoms): 83 s on 16 vCPUs (AMD EPYC)."]}